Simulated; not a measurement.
{"formula": "Cu2MoS4", "space_group": "P-42m", "property": "lattice thermal conductivity", "of": {"temperature_K": 600}, "method": {"name": "the phonons' Boltzmann equation with three-phonon, four-phonon and isotope scattering, and wave-like tunnelling between branches, on forces from r²SCAN+rVV10", "program": "The DFT code, phono3py 4.13 and FourPhonon 1.3, with our own scripts for the force constants", "known_error": "In our test of r²SCAN+rVV10 near 300 K on 14 crystals of layers or chains, and none of molecules, it was typically a factor of 1.4 from the measured value, and mostly too high."}, "notes": ["The crystal is taken as perfectly ordered, and any mixing of its elements on one kind of site, as in a solid solution, would usually lower the conductivity, and greatly if their masses differ widely.", "The conductivity is a mean over directions, for the perfect lattice as it is at 0 K, whether or not that survives to this temperature.", "The force constants were fitted to the forces in 148 randomly displaced supercells, with Born charges found by perturbation theory with r²SCAN.", "Across weak bonds the value is the least sure: in three layered crystals, other random supercells moved it by 11 to 24%, and the ratio of the best direction to the worst by up to 37%.", "The strongest bonds set the cubic forces' share, which says little of a loosely held atom.", "The carriers' medians are weighted by the heat that each mode carries, and that of the free path needn't be the product of the other two. These medians follow whichever modes still carry the heat, so more scattering can raise them.", "The carriers' speed along a direction is only its part that way, and the figures that name no direction are of the mean.", "Branches are counted from the lowest at each wavevector.", "The phonons' mesh has 1,573 wavevectors, and a listed mode's share of the heat is that of all its equivalent wavevectors together. The modes nearest Γ also stand for the longer waves that the mesh misses, so their shares, and those of the lowest frequencies, depend on the mesh. The four-phonon rates are sampled at random, so the lifetime and share of a mode that is scattered mostly that way can be far off.", "Tunnelling between branches is in the conductivity, and is left out of the shares of the heat and of the medians.", "Wavevectors q are in the reciprocal axes of the conventional cell.", "The remaining notes are on the crystal's structure and ground state.", "r²SCAN+rVV10 puts Cu's and Ag's filled d levels too high, so such a compound's gap is typically 0.6 to 1.1 eV too narrow, and can close."], "values": {"conductivity_W_per_m_K": 3.4, "conductivity_by_axis_W_per_m_K": {"a": 4.7, "b": 4.7, "c": 0.83}, "isotopically_pure_conductivity_W_per_m_K": 3.4, "conductivity_in_100_nm_grains_W_per_m_K": 2.7, "conductivity_by_axis_within_one_100_nm_grain_W_per_m_K": {"a": 3.7, "b": 3.7, "c": 0.59}, "frequency_below_which_heat_is_carried_in_100_nm_grains_cm-1": {"50%": 61, "90%": 130}, "percent_of_heat_by_the_lowest_three_branches_in_100_nm_grains": 68, "lattice_thermal_diffusivity_mm2_per_s": 1.8, "isochoric_heat_capacity_MJ_per_m3_K": 1.89, "heat_carriers": {"median_free_path_nm": 20, "median_speed_km_per_s": 2.4, "median_lifetime_ps": 7.2, "percent_of_heat_capacity_that_carries_half_the_heat": 2.3}, "heat_carriers_along_the_best_direction": {"median_speed_km_per_s": 2.2, "median_lifetime_ps": 7.0, "percent_of_heat_capacity_that_carries_half_the_heat": 1.3}, "heat_carriers_along_the_worst_direction": {"median_speed_km_per_s": 1.3, "median_lifetime_ps": 17, "percent_of_heat_capacity_that_carries_half_the_heat": 0.27}, "frequency_below_which_heat_is_carried_cm-1": {"50%": 52, "90%": 128}, "percent_of_heat_by_frequency_cm-1": {"0 to 20": 8, "20 to 40": 27, "40 to 60": 22, "60 to 80": 16, "80 to 100": 6, "100 to 120": 8, "120 to 140": 6, "140 to 160": 2, "over 160": 5}, "percent_of_heat_by_branch": {"1": 17, "2": 27, "3": 30, "4": 4, "5": 9, "6": 5, "7 to 21": 8}, "modes_that_carry_the_most_heat": [{"branch": 3, "at": "q = (1/11, 0, 1/13)", "equivalent_wavevectors": 8, "frequency_cm-1": 32, "speed_km_per_s": 5.1, "lifetime_ps": 18, "percent_of_heat": 3.4}, {"branch": 2, "at": "q = (1/11, 0, 0)", "equivalent_wavevectors": 4, "frequency_cm-1": 13, "speed_km_per_s": 2.2, "lifetime_ps": 120, "percent_of_heat": 2.5}, {"branch": 3, "at": "q = (1/11, 1/11, 1/13)", "equivalent_wavevectors": 8, "frequency_cm-1": 39, "speed_km_per_s": 4.4, "lifetime_ps": 19, "percent_of_heat": 2.3}, {"branch": 3, "at": "q = (1/11, 0, 0)", "equivalent_wavevectors": 4, "frequency_cm-1": 31, "speed_km_per_s": 5.4, "lifetime_ps": 18, "percent_of_heat": 2.2}, {"branch": 2, "at": "q = (2/11, 1/11, 1/13)", "equivalent_wavevectors": 16, "frequency_cm-1": 39, "speed_km_per_s": 3.6, "lifetime_ps": 12, "percent_of_heat": 1.6}, {"branch": 3, "at": "q = (1/11, 0, 2/13)", "equivalent_wavevectors": 8, "frequency_cm-1": 36, "speed_km_per_s": 4.4, "lifetime_ps": 14, "percent_of_heat": 1.5}, {"branch": 3, "at": "q = (1/11, 1/11, 2/13)", "equivalent_wavevectors": 8, "frequency_cm-1": 42, "speed_km_per_s": 4.0, "lifetime_ps": 17, "percent_of_heat": 1.5}, {"branch": 3, "at": "q = (1/11, 1/11, 0)", "equivalent_wavevectors": 4, "frequency_cm-1": 38, "speed_km_per_s": 4.5, "lifetime_ps": 18, "percent_of_heat": 1.4}], "heat_capacity_weighted_anharmonic_linewidth_percent_of_frequency": 3.4, "that_linewidth_without_four_phonon_scattering_percent": 2.2, "cubic_forces_at_classical_thermal_displacements_percent_of_harmonic": 24, "four_phonon_percent_of_heat_carrying_phonons_scattering": 17, "tunnelling_percent_of_conductivity": 5}, "structure": {"cell": {"a": 5.36, "c": 5.166}, "sites": [["Cu", "2e", 0.5, 0, 0], ["Mo", "1a", 0, 0, 0], ["S", "4n", 0.2404, 0.2404, 0.2494]], "relaxed_in": "r²SCAN+rVV10", "starting_structure": "a calculated one from the Alexandria database"}, "ground_state": {"method": "r²SCAN+rVV10", "program": "dft", "energy_above_hull_meV_per_atom": 75, "magnetic_order": "none"}, "notes_on_the_results": {"notes": ["The conductivity would be 21% higher without four-phonon scattering, and 3% lower in the relaxation-time approximation.", "Our own correction for the longest sound waves, which phono3py's mesh samples poorly, gives 7% of the conductivity.", "The grains' walls are taken to scatter every phonon. The conductivity in grains includes 0.18 W/(m K) of tunnelling, which was calculated again with the walls' scattering added to the modes' widths. The values by axis within one grain include tunnelling.", "Tunnelling isn't calculated again for the mean values without four-phonon scattering and with one isotope of each element, but is held at 0.18 W/(m K).", "By the fitted force constants, the lowest optical mode at Γ is 98 cm⁻¹, moving the atoms mostly along c, with 82% of its kinetic energy on Cu and 18% on S; and the lowest mode of the waves that double the cell, at Z, is 32 cm⁻¹, moving the atoms mostly perpendicular to c, with 40% of its kinetic energy on Cu, 35% on S and 26% on Mo. Under 40 cm⁻¹ the fit can be off by tens of cm⁻¹, and can hide a weak instability. A mode can be low because its atoms are heavy, so these shares needn't show which atom is held most loosely.", "A separate calculation of its harmonic spectrum, by frozen waves, found no imaginary mode at its own wavevectors.", "The remaining notes are on the crystal's structure and ground state.", "Another structure of this formula, one built by analogy with a form of Cu₂WS₄, in space group I-42m, lies 7 meV per atom below the crystal."]}, "run_times": {"this_property": ["Drawing of randomly displaced supercells: 1 s on 4 vCPUs (AMD EPYC).", "r²SCAN+rVV10 single point, 116 runs: from 6 s (28 atoms, 12 k-points) to 17 s (35 atoms, 18 k-points) on 16 vCPUs (AMD EPYC), summing to 19 min.", "r²SCAN+rVV10 single point, 36 runs (21 atoms): from 13 s to 20 s (both of those: 18 k-points) on 4 vCPUs (AMD EPYC), summing to 10 min.", "r²SCAN DFPT permittivity and Born charges with their ground state (7 atoms, 96 k-points, further k-points of its own for the field's response): 29 s on 4 vCPUs (AMD EPYC).", "phono3py and FourPhonon, phonon Boltzmann transport with three-phonon scattering and randomly sampled four-phonon processes, after a fit of force constants to given forces (7 atoms, 1,573 three-phonon q-points): 3.1 min on 16 vCPUs (AMD EPYC).", "Together these used 6.6 vCPU-hours."]}}